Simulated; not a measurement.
{"formula": "K2Se5", "space_group": "C2/m", "property": "spin–orbit splittings at the band edges", "method": {"name": "r²SCAN with spin–orbit coupling", "program": "dft", "known_error": "In our tests on 11 semiconductors with no atom heavier than tellurium, r²SCAN's split-off energies were typically 5% under the measured ones (in Carrier and Wei, arXiv:cond-mat/0403409), while its gaps are usually too narrow, and its spin splittings have had only one test against measurement (Sakano et al., arXiv:1205.3005)."}, "notes": ["The bands, and so the gap, were made self-consistent with spin–orbit coupling, with no atom moved.", "The crystal has an inversion, which with time reversal keeps every level twofold, so no band's spins are split.", "Coordinates of k are in the reciprocal axes of the conventional cell."], "caution": "The crystal's structure or ground state is in some doubt; see the notes after the results.", "values": {"r²SCAN_gap_without_the_coupling_eV": 0.91, "r²SCAN_gap_with_the_coupling_eV": 0.9, "valence_top_at": "Γ", "conduction_bottom_at": "near k = (0.99, 0.42, −0.49)", "valence_spin_splitting_meV": 0, "valence_spin_splitting_coefficient_α_eV_Å": 0, "conduction_spin_splitting_meV": 0, "conduction_spin_splitting_coefficient_α_eV_Å": 0}, "structure": {"cell": {"a": 10.42, "b": 8.212, "c": 5.128, "beta": 116.08}, "sites": [["K", "4i", 0.3163, 0, 0.6427], ["Se", "2a", 0, 0, 0], ["Se", "8j", 0.0855, 0.2351, 0.7468]], "relaxed_in": "r²SCAN+rVV10", "starting_structure": "a calculated one from the Alexandria database"}, "ground_state": {"method": "r²SCAN+rVV10", "program": "dft", "energy_above_hull_meV_per_atom": 0, "magnetic_order": "none"}, "notes_on_the_results": {"notes": ["Without the coupling, neither edge is a threefold level that lies clear of the other bands, so no split-off energy is given.", "The remaining notes are on the crystal's structure and ground state.", "At its size, the gap in r²SCAN+rVV10 is typically 20 to 40% too narrow, by our tests, and can be under half the real one."]}, "run_times": {"this_property": ["r²SCAN single point, 2 runs (7 atoms): 7 s (45 k-points) and 17 s (196 k-points) on 4 vCPUs (Intel Xeon).", "r²SCAN single point with band energies (7 atoms, 120 k-points, bands at 199 k-points): 14 s on 16 vCPUs (Intel Xeon).", "r²SCAN single point with band energies, 2 runs (7 atoms, 120 k-points): 13 s (bands at 17 k-points) and 17 s (bands at 33 k-points) on 4 vCPUs (Intel Xeon).", "r²SCAN+SOC single point with band energies (7 atoms, 90 k-points, with a search for the band edges over many further k-points): 16 s on 16 vCPUs (Intel Xeon).", "Together these used 12 vCPU-minutes."]}}